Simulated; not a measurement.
{"formula": "V2Pd4Au3", "space_group": "C2/m", "property": "plasma frequency and Fermi velocity", "method": {"name": "r²SCAN", "program": "The DFT code and BoltzTraP2 26.3.1", "known_error": "In our tests on 28 metals, its plasma frequencies missed the measured ones by 13% in the median and were mostly too high, most of all in the magnets Fe and FeSn, at 1.7 and 2.6 times the measured."}, "notes": ["BoltzTraP2 interpolated the bands from 9242 irreducible k-points. The sums over the Fermi surface are at 300 K, without spin–orbit coupling, averaged over magnetic domains. The plasma frequency is Drude's, unscreened. All electrons are taken to have one mean free path λ, which isn't calculated. Correlations that make electrons heavier are left out.", "These are the figures of the magnetic order that is given, and can change much with that order.", "The remaining notes are on the crystal's structure and ground state.", "r²SCAN can give a metal moments that are too large, or that the real one lacks, and can choose the wrong order."], "caution": "The crystal's structure or ground state is in some doubt; see the notes after the results.", "values": {"plasma_frequency_eV": 2.95, "rms_fermi_velocity_1e5_m_per_s": 2.86, "resistivity_times_mean_free_path_1e-16_ohm_m2": 18.0, "lowest_plasma_frequency_eV": 2.09, "highest_plasma_frequency_eV": 3.48, "resistivity_times_mean_free_path_along_best_axis_1e-16_ohm_m2": 14.2, "resistivity_times_mean_free_path_along_worst_axis_1e-16_ohm_m2": 31.3}, "structure": {"cell": {"a": 9.196, "b": 2.817, "c": 11.633, "beta": 111.26}, "sites": [["V", "4i", 0.4481, 0, 0.7797], ["Pd", "4i", 0.2185, 0, 0.8864], ["Pd", "4i", 0.324, 0, 0.3246], ["Au", "2a", 0, 0, 0], ["Au", "4i", 0.1067, 0, 0.4396]], "relaxed_in": "r²SCAN", "starting_structure": "a calculated one from the Alexandria database"}, "ground_state": {"method": "r²SCAN", "program": "dft", "energy_above_hull_meV_per_atom": 41, "magnetic_order": "antiferromagnetic"}, "notes_on_the_results": {"notes": ["The plasma frequency is 3.48 eV along b, 3.11 at 2° from c and 2.09 at 2° from the normal to the bc plane, with a root mean square of 2.95. On their own k-mesh, these sums have 0.64 states per eV and atom at the Fermi level.", "The resistivity times λ is 14.2 × 10⁻¹⁶ Ω m² along b, 15.5 at 3° from c and 31.3 at 3° from the normal to the bc plane, with a harmonic mean of 18.0.", "The remaining notes are on the crystal's structure and ground state.", "In its magnetic order, a distortion strains the crystal by up to 0.4%, which is averaged out in the structure that is given."]}, "run_times": {"this_property": ["r²SCAN single point with band energies, 49 runs (18 atoms, 352 k-points, spin-polarised): from 55 s (bands at 330 k-points) to 4.4 min (bands at 310 k-points) on 16 vCPUs, summing to 90 min.", "BoltzTraP2, band interpolation and Boltzmann transport, 4 runs (18 atoms): from 6 s (18 bands, 142 irreducible k-points) to 91 s (20 bands, 3,106 irreducible k-points) on 4 vCPUs (AMD EPYC), summing to 1.9 min.", "BoltzTraP2, band interpolation and Boltzmann transport (18 atoms, 20 bands, 9,242 irreducible k-points): 3.8 min on 32 vCPUs (AMD EPYC).", "Together these used 26 vCPU-hours."]}}